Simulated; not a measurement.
{"material": "amorphous SiO₂/largely crystalline HfO₂ with an oxide layer of 75% B and 25% Hg", "family": "dipole layers between amorphous silica and largely crystalline hafnia", "design": {"dopant": "Hg", "codopant": "B", "share": 75}, "added_cations_1e14_per_cm2": {"B": 5.44, "Hg": 1.81}, "method": "Learned potentials made this structure. NEP89 quenched the two films, and PET-MAD relaxed them, and then, with every mass set to 25 u, melted the middle of the stack at 5000 K, held it at 3200 K for 4.5 ps, cooled it to 1400 K in 9 ps and then to 100 K, and relaxed it. r²SCAN at 500 eV (PAW, Γ point, dipole correction) then relaxed it for up to 12 steps, towards 0.12 eV/Å. Atoms tagged 0 stayed where the potentials put them, and those tagged 2 moved as one body. The undoped stacks' and crystalline oxides' values were calculated beforehand in the DFT code, with the same PAW files. A threshold shift is the vacuum step of a blank, which is the same stack with a layer of HfO₂, less this stack's.", "check_against_measurements": "This method missed its check: for six elements, differences between mean shifts were 0.32 V off, where 0.25 was allowed and predicting no change gives 0.44. That supports a large change's direction, and not its size. The other quantities are unchecked. No measured shift was compared for B. No measured shift was compared for Hg.", "limits": "There is no silicon channel, gate metal or fixed charge, and the layer was put at the interface by hand. The potentials have no explicit long-range electrostatics. PET-MAD's energies favour large dipoles more than r²SCAN's do, so it probably exaggerates differences between layers. The slab's free faces can set its gap. The melt's height is fixed by an assumed volume for each oxide, which the added thickness mostly repeats.", "note": "This is one small glass. Its step scatters from glass to glass by 0.6 to 1.2 V, depending on the layer, so only the mean of many is a prediction. A state's shares are as the DFT code divides it among the atoms, and another division would give other shares.", "zero_of_the_shifts": "The blank only adds HfO₂ to HfO₂, which should shift nothing, yet its vacuum step lies 0.26 ± 0.05 V from that of the stack with no layer, for an unknown cause. So the zero of these shifts is unsure by about that much, and those from the blank were mostly more negative than the measured ones.", "threshold_shift_of_all_cells_V": {"mean": -0.563, "standard_error": 0.1, "cells": 96, "mean_from_the_stack_with_no_layer": -0.303}, "r2SCAN": {"vacuum_step_hafnia_less_silica_eV": -1.529, "slab_gap_eV": 4.135, "highest_filled_state_shares": {"Si": 0.03, "O": 0.87, "Hf": 0.0, "B": 0.0, "Hg": 0.09}, "lowest_empty_state_shares": {"Si": 0.0, "O": 0.4, "Hf": 0.6, "B": 0.0, "Hg": 0.0}, "threshold_shift_V": -0.446, "largest_force_left_eV_per_angstrom": 0.076, "dopants": {"B": {"effective_coordination_number": 2.97, "oxygen_bond_angstrom": 1.371, "share_of_its_oxygens_on_Si": 0.53, "share_of_its_oxygens_on_Hf": 0.47}, "Hg": {"effective_coordination_number": 2.02, "oxygen_bond_angstrom": 1.974, "share_of_its_oxygens_on_Si": 1.0, "share_of_its_oxygens_on_Hf": 0.0}}, "Si_O_Si_bridges": 38, "oxygens_on_one_Si": 20, "O_O_bonds": 0}, "structure_from_the_learned_potentials": {"cell_angstrom": [10.5, 10.5, 29.0], "elements": "Si Si O O O Si O Si Si O O Si O O Si O O O O O O Si O O Si Si Si Si O O O Si O O O O Si O Si O O O O O Si O O O Si O O Si O Si O O Si O O O Si O Si O O O O O Si O Si O O O O Hf O Hf O Hf O O Hf O Hf Hf O O Hf O O O Hf O Hf O Hf O O O Hf O Hf O Hf Hf O Hf O O O O O O O O O O O O Hf O O O O Hf Hf O O Hf O O O Hf Hf Hf O Hf O O Hf O O O O O B B B O O O O B O Hg O B O B O Hg O", "tags": "0110110001000111101101101011110110011101111111001001001110100000110001002121111122221222211212122111112211122121112121212212121212222122211122111111111111111111111", "positions_angstrom": [[5.265, 9.789, 6.359], [7.582, 5.727, 9.463], [10.314, 7.899, 14.702], [4.364, 3.748, 6.763], [8.6, 5.049, 10.555], [9.248, 6.908, 15.521], [2.082, 4.79, 7.414], [4.171, 7.804, 8.372], [0.012, 1.104, 7.086], [2.975, 9.328, 12.057], [4.382, 6.175, 8.091], [0.307, 8.926, 6.094], [2.952, 1.602, 7.569], [1.062, 6.294, 13.555], [9.935, 9.062, 11.271], [7.865, 2.161, 9.32], [6.313, 3.362, 13.763], [5.263, 8.869, 7.736], [10.366, 3.174, 11.42], [7.336, 1.27, 12.343], [6.665, 4.502, 8.884], [3.678, 7.947, 11.502], [1.801, 2.932, 9.306], [0.81, 10.486, 6.197], [10.098, 1.532, 14.942], [8.231, 9.89, 6.331], [2.066, 3.089, 18.729], [6.514, 7.914, 11.502], [2.894, 6.573, 11.786], [2.477, 7.866, 16.035], [0.596, 0.721, 8.584], [6.137, 2.36, 12.522], [9.37, 5.35, 15.188], [3.448, 6.298, 5.723], [4.139, 8.991, 5.433], [6.425, 9.276, 10.715], [2.11, 0.015, 11.351], [6.054, 3.121, 11.098], [2.056, 1.378, 8.902], [1.716, 1.336, 12.2], [9.282, 8.369, 9.942], [0.298, 2.634, 13.972], [6.724, 6.732, 10.392], [4.743, 1.572, 12.837], [10.114, 4.502, 10.49], [0.632, 5.631, 11.025], [1.498, 8.148, 5.303], [10.365, 4.466, 8.89], [1.031, 2.776, 12.538], [6.758, 9.815, 5.672], [2.825, 8.132, 7.514], [6.525, 3.035, 9.542], [8.307, 6.558, 8.183], [2.994, 7.885, 5.906], [3.893, 8.088, 9.909], [2.861, 0.543, 10.009], [1.705, 5.604, 12.227], [8.932, 0.849, 6.722], [8.894, 0.887, 14.058], [9.318, 9.075, 5.405], [3.603, 5.219, 6.984], [0.397, 2.699, 6.975], [4.455, 2.186, 7.37], [5.073, 0.924, 6.533], [5.044, 0.657, 17.63], [10.461, 9.576, 17.996], [5.297, 2.321, 8.769], [10.45, 8.149, 7.512], [1.056, 3.74, 8.084], [7.533, 7.79, 12.789], [9.045, 8.014, 8.342], [8.076, 9.159, 7.764], [2.063, 5.657, 23.637], [3.977, 5.967, 15.854], [9.058, 5.656, 23.634], [3.499, 1.811, 16.524], [6.12, 2.088, 19.725], [5.376, 3.466, 18.631], [5.078, 7.718, 12.243], [8.609, 8.328, 18.401], [9.052, 2.847, 23.693], [2.057, 0.406, 23.643], [0.31, 1.698, 23.271], [0.314, 0.444, 21.688], [9.29, 3.186, 18.019], [9.065, 9.536, 22.174], [9.063, 0.408, 23.645], [0.309, 3.171, 21.885], [3.811, 6.946, 23.27], [7.354, 9.832, 17.698], [0.012, 4.712, 17.908], [5.56, 8.096, 23.697], [7.524, 5.603, 19.581], [5.556, 0.406, 23.63], [1.218, 9.361, 16.461], [7.318, 0.439, 21.687], [2.061, 4.284, 22.166], [3.978, 8.377, 18.832], [1.845, 6.952, 19.549], [6.838, 9.447, 14.428], [7.161, 0.474, 19.516], [7.755, 7.428, 15.131], [9.056, 4.282, 22.168], [7.296, 5.693, 21.687], [0.311, 5.708, 19.552], [3.835, 10.332, 19.2], [10.405, 7.947, 12.327], [5.554, 4.286, 22.17], [2.063, 2.848, 23.694], [9.135, 4.342, 20.057], [2.061, 8.098, 23.695], [3.52, 2.294, 18.946], [1.974, 4.273, 19.883], [4.713, 3.693, 16.614], [7.315, 8.417, 21.885], [8.873, 1.529, 19.118], [5.556, 5.654, 23.648], [4.017, 5.283, 18.125], [3.798, 0.437, 21.682], [9.624, 7.337, 17.017], [5.561, 9.528, 22.166], [5.553, 2.846, 23.694], [0.599, 0.301, 15.303], [3.812, 8.413, 21.877], [8.909, 9.669, 20.046], [3.806, 1.697, 23.263], [5.894, 9.796, 16.176], [3.808, 3.161, 21.869], [2.562, 0.096, 17.287], [7.31, 6.946, 23.272], [0.314, 8.417, 21.875], [0.315, 5.694, 21.682], [7.303, 3.166, 21.875], [0.134, 0.347, 19.556], [0.313, 6.95, 23.265], [2.062, 9.534, 22.168], [3.815, 5.69, 21.686], [3.71, 6.641, 19.61], [0.731, 2.176, 18.967], [1.976, 10.048, 20.009], [7.306, 1.7, 23.266], [9.066, 8.096, 23.697], [5.596, 9.821, 20.106], [7.347, 4.069, 18.117], [4.817, 8.197, 16.086], [9.479, 2.259, 16.26], [0.284, 7.396, 13.497], [3.736, 7.361, 16.007], [8.407, 0.592, 12.83], [5.592, 4.875, 20.043], [8.984, 10.166, 11.979], [0.766, 9.814, 10.821], [6.994, 7.14, 18.508], [7.352, 8.254, 14.084], [9.206, 6.915, 19.745], [7.856, 4.364, 14.401], [2.058, 4.05, 12.544], [4.236, 1.442, 14.096], [2.139, 3.198, 17.114], [4.17, 4.999, 16.767], [3.117, 2.043, 14.575], [7.285, 0.318, 9.857], [4.881, 0.728, 15.118]]}, "structure_after_r2SCAN": {"cell_angstrom": [10.5, 10.5, 29.0], "elements": "Si Si O O O Si O Si Si O O Si O O Si O O O O O O Si O O Si Si Si Si O O O Si O O O O Si O Si O O O O O Si O O O Si O O Si O Si O O Si O O O Si O Si O O O O O Si O Si O O O O Hf O Hf O Hf O O Hf O Hf Hf O O Hf O O O Hf O Hf O Hf O O O Hf O Hf O Hf Hf O Hf O O O O O O O O O O O O Hf O O O O Hf Hf O O Hf O O O Hf Hf Hf O Hf O O Hf O O O O O B B B O O O O B O Hg O B O B O Hg O", "tags": "0110110001000111101101101011110110011101111111001001001110100000110001002121111122221222211212122111112211122121112121212212121212222122211122111111111111111111111", "positions_angstrom": [[5.265, 9.789, 6.359], [7.582, 5.725, 9.453], [10.408, 7.915, 14.637], [4.364, 3.748, 6.763], [8.606, 5.065, 10.553], [9.362, 6.873, 15.435], [2.082, 4.79, 7.414], [4.171, 7.804, 8.372], [0.012, 1.104, 7.086], [2.922, 9.269, 12.047], [4.382, 6.175, 8.091], [0.307, 8.926, 6.094], [2.952, 1.602, 7.569], [1.21, 6.34, 13.514], [9.929, 9.026, 11.252], [7.868, 2.155, 9.278], [6.44, 3.306, 13.75], [5.263, 8.869, 7.736], [10.335, 3.16, 11.417], [7.291, 1.182, 12.291], [6.665, 4.502, 8.884], [3.679, 7.913, 11.486], [1.803, 2.931, 9.307], [0.81, 10.486, 6.197], [10.024, 1.446, 14.915], [8.231, 9.89, 6.331], [1.933, 2.968, 18.614], [6.52, 7.885, 11.481], [2.976, 6.474, 11.695], [2.374, 7.714, 16.056], [0.596, 0.721, 8.584], [6.166, 2.342, 12.502], [9.537, 5.352, 15.007], [3.448, 6.298, 5.723], [4.139, 8.991, 5.433], [6.494, 9.252, 10.704], [2.083, -0.026, 11.324], [6.098, 3.122, 11.091], [2.056, 1.378, 8.902], [1.66, 1.292, 12.162], [9.264, 8.336, 9.938], [0.227, 2.555, 13.951], [6.687, 6.706, 10.368], [4.732, 1.632, 12.814], [10.111, 4.492, 10.488], [0.651, 5.59, 11.042], [1.498, 8.148, 5.303], [10.365, 4.466, 8.89], [0.99, 2.728, 12.533], [6.758, 9.815, 5.672], [2.825, 8.132, 7.514], [6.534, 3.03, 9.527], [8.307, 6.558, 8.183], [2.994, 7.885, 5.906], [3.895, 8.115, 9.902], [2.854, 0.523, 10.004], [1.768, 5.552, 12.199], [8.932, 0.849, 6.722], [8.793, 0.832, 14.052], [9.318, 9.075, 5.405], [3.603, 5.219, 6.984], [0.397, 2.699, 6.975], [4.455, 2.186, 7.37], [5.073, 0.924, 6.533], [4.864, 0.439, 17.561], [10.295, 9.541, 17.898], [5.297, 2.321, 8.769], [10.45, 8.149, 7.512], [1.056, 3.74, 8.084], [7.549, 7.673, 12.754], [9.045, 8.014, 8.342], [8.076, 9.159, 7.764], [1.884, 5.528, 23.541], [3.921, 5.874, 15.739], [8.879, 5.527, 23.538], [3.336, 1.604, 16.461], [6.013, 1.99, 19.543], [5.227, 3.366, 18.484], [5.084, 7.746, 12.231], [8.535, 8.227, 18.271], [8.872, 2.718, 23.597], [1.878, 0.277, 23.547], [0.13, 1.569, 23.175], [0.134, 0.315, 21.592], [9.12, 3.065, 17.98], [8.886, 9.406, 22.078], [8.884, 0.278, 23.549], [0.13, 3.042, 21.789], [3.631, 6.817, 23.174], [7.246, 9.718, 17.594], [-0.141, 4.572, 17.819], [5.381, 7.967, 23.601], [7.356, 5.512, 19.455], [5.377, 0.277, 23.534], [1.015, 9.16, 16.367], [7.139, 0.31, 21.591], [1.882, 4.155, 22.07], [3.88, 8.101, 18.791], [1.656, 6.836, 19.459], [6.799, 9.334, 14.351], [6.991, 0.335, 19.419], [7.868, 7.405, 15.104], [8.877, 4.152, 22.072], [7.117, 5.564, 21.591], [0.143, 5.589, 19.454], [3.653, 10.045, 19.06], [10.423, 7.887, 12.27], [5.374, 4.157, 22.074], [1.884, 2.719, 23.598], [8.952, 4.231, 19.957], [1.881, 7.969, 23.599], [3.393, 2.195, 18.822], [1.853, 4.176, 19.763], [4.559, 3.553, 16.468], [7.136, 8.288, 21.789], [8.725, 1.406, 19.071], [5.376, 5.525, 23.552], [3.804, 5.106, 17.973], [3.619, 0.308, 21.586], [9.768, 7.309, 16.932], [5.382, 9.399, 22.07], [5.374, 2.717, 23.598], [0.506, 0.204, 15.27], [3.632, 8.284, 21.781], [8.746, 9.524, 19.941], [3.626, 1.568, 23.167], [5.811, 9.703, 16.072], [3.628, 3.032, 21.773], [2.411, -0.118, 17.211], [7.13, 6.817, 23.175], [0.134, 8.288, 21.779], [0.136, 5.565, 21.586], [7.124, 3.037, 21.779], [-0.018, 0.247, 19.479], [0.134, 6.821, 23.169], [1.883, 9.405, 22.072], [3.636, 5.561, 21.59], [3.497, 6.37, 19.522], [0.602, 2.072, 18.926], [1.807, 9.88, 19.918], [7.127, 1.571, 23.17], [8.886, 7.967, 23.601], [5.434, 9.692, 20.009], [7.204, 3.988, 18.001], [4.696, 8.134, 15.952], [9.374, 2.167, 16.219], [0.38, 7.394, 13.427], [3.641, 7.255, 15.935], [8.355, 0.518, 12.813], [5.404, 4.784, 19.908], [8.981, 10.098, 11.998], [0.744, 9.783, 10.778], [6.944, 6.997, 18.273], [7.376, 8.164, 14.034], [9.054, 6.808, 19.631], [8.014, 4.322, 14.284], [2.037, 3.991, 12.568], [4.223, 1.385, 14.05], [1.974, 3.004, 16.993], [4.032, 4.859, 16.617], [3.005, 1.781, 14.495], [7.296, 0.312, 9.825], [4.942, 0.744, 15.07]]}, "run_times": ["melt and quench of 2 cells with the learned potential PET-MAD, 64 runs (163 atoms): 2,008 to 6,392 s each on 4 vCPUs (AMD EPYC, Intel Xeon).", "r²SCAN relaxation, 120 runs (163 atoms): 135 to 1,587 s each on 16 vCPUs (AMD EPYC, Intel Xeon).", "HSE06 single point, 3 runs (163 atoms): 745 to 1,022 s each on 16 vCPUs (Intel Xeon)."]}